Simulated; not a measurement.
{"formula": "Ca7Tl2PbN2", "space_group": "Cmmm", "property": "plasma frequency and Fermi velocity", "method": {"name": "r²SCAN", "program": "The DFT code and BoltzTraP2 26.3.1", "known_error": "In our tests on 28 metals, its plasma frequencies missed the measured ones by 13% in the median and were mostly too high, most of all in the magnets Fe and FeSn, at 1.7 and 2.6 times the measured."}, "notes": ["BoltzTraP2 interpolated the bands from 330 irreducible k-points. The sums over the Fermi surface are at 300 K, without spin–orbit coupling. The plasma frequency is Drude's, unscreened. All electrons are taken to have one mean free path λ, which isn't calculated. Correlations that make electrons heavier are left out."], "structure": {"cell": {"a": 4.937, "b": 24.587, "c": 4.835}, "sites": [["Ca", "2a", 0, 0, 0], ["Ca", "4i", 0, 0.1956, 0], ["Ca", "4i", 0, 0.4027, 0], ["Ca", "4j", 0, 0.0959, 0.5], ["Tl", "4j", 0, 0.2943, 0.5], ["Pb", "2c", 0.5, 0, 0.5], ["N", "4i", 0, 0.1022, 0]], "relaxed_in": "r²SCAN", "starting_structure": "a calculated one from the Open Quantum Materials Database"}, "values": {"plasma_frequency_eV": 2.83, "rms_fermi_velocity_1e5_m_per_s": 4.36, "resistivity_times_mean_free_path_1e-16_ohm_m2": 29.1, "lowest_plasma_frequency_eV": 1.66, "highest_plasma_frequency_eV": 4.09, "resistivity_times_mean_free_path_along_best_axis_1e-16_ohm_m2": 15.3, "resistivity_times_mean_free_path_along_worst_axis_1e-16_ohm_m2": 64.5}, "ground_state": {"method": "r²SCAN", "program": "dft", "energy_above_hull_meV_per_atom": 0, "magnetic_order": "none"}, "notes_on_the_results": {"notes": ["The plasma frequency is 4.09 eV along c, 2.11 along a and 1.66 along b, with a root mean square of 2.83. On their own k-mesh, these sums have 0.39 states per eV and atom at the Fermi level.", "The resistivity times λ is 15.3 × 10⁻¹⁶ Ω m² along c, 45.5 along a and 64.5 along b, with a harmonic mean of 29.1."]}, "run_times": {"this_property": ["r²SCAN single point with band energies, 5 runs (12 atoms, 144 k-points): from 11 s (bands at 60 k-points) to 33 s (bands at 320 k-points) on 16 vCPUs (Intel Xeon), summing to 1.9 min.", "BoltzTraP2, band interpolation and Boltzmann transport, 3 runs (12 atoms, 6 bands): from 3 s (60 irreducible k-points) to 5 s (330 irreducible k-points) on 4 vCPUs (AMD EPYC), summing to 12 s.", "Together these used 32 vCPU-minutes."]}}